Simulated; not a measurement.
{"formula": "Mg8NiIn2", "space_group": "Immm", "property": "electric field gradients and quadrupole couplings", "method": {"name": "r²SCAN", "program": "our DFT code", "known_error": "In our tests on 74 crystals, 83 quadrupole couplings of various elements lay typically 10% from the measured ones, and within 25% four times in five, though small ones can be far off."}, "notes": ["The gradients are for atoms at rest. Vzz is the tensor's principal value of largest size. A coupling is the size of eQVzz/h, for the isotope's tabulated quadrupole moment Q (Stone, IAEA, INDC(NDS)-0833, 2021). A site's number counts its element's sites in the structure's order.", "Spin–orbit coupling is left out, which can move the gradients at and beside In. In our tests it moved some heavy elements' by next to nothing, and Bi's in Bi₂Se₃ by over half.", "The gradient at Ni is less sure than the known error says. In our repeats of gradients over 0.3 × 10²¹ V/m² that passed our other checks, our DFT code's and VASP's sizes differed by over a quarter at 17 of 48 sites of Ni and 12 of 44 of Ir, against 4% of all others."], "caution": "Some of these results are doubtful; see the notes after them.", "structure": {"cell": {"a": 4.84, "b": 6.643, "c": 14.352}, "sites": [["Mg", "4g", 0, 0.229, 0], ["Mg", "4i", 0, 0, 0.1832], ["Mg", "8l", 0, 0.2441, 0.3703], ["Ni", "2b", 0, 0.5, 0.5], ["In", "4j", 0.5, 0, 0.3197]], "relaxed_in": "r²SCAN", "starting_structure": "a calculated one from the Alexandria database"}, "values": {"sites": {"Mg1": {"Vzz_1e21_V_per_m2": -1.05, "asymmetry": 0.32, "isotope": "25Mg", "quadrupole_coupling_size_MHz": 5.07, "highest_NQR_line_MHz": 1.49}, "Mg2": {"Vzz_1e21_V_per_m2": 0.42, "asymmetry": 0.42, "isotope": "25Mg", "quadrupole_coupling_size_MHz": 2.02, "highest_NQR_line_MHz": 0.586}, "Mg3": {"Vzz_1e21_V_per_m2": 1.29, "asymmetry": 0.87, "isotope": "25Mg", "quadrupole_coupling_size_MHz": 6.23, "highest_NQR_line_MHz": 1.68}, "Ni": {"Vzz_1e21_V_per_m2": -2.2, "asymmetry": 0.79, "isotope": "61Ni", "quadrupole_coupling_size_MHz": 8.63, "highest_NQR_line_MHz": 4.75}, "In": {"Vzz_1e21_V_per_m2": -4.03, "asymmetry": 0.02, "Vzz_axis": "along a", "isotope": "115In", "quadrupole_coupling_size_MHz": 75.2, "highest_NQR_line_MHz": 12.5}}}, "ground_state": {"method": "r²SCAN", "program": "our DFT code", "energy_above_hull_meV_per_atom": 24, "magnetic_order": "none"}, "notes_on_the_results": {"notes": ["By Löwdin's projections, In's p orbital along the axis of Vzz holds 1.32 electrons, and the two across it 1.28 each on average. These counts move charge from anions to cations, so they compare only between sites with like neighbours, and to about 0.03 electron. In our tests an imbalance of under 0.2 electron followed the gradient poorly.", "At Mg1, Mg2, Mg3 and Ni, a coarser mesh of k-points may change the gradient by up to a quarter, or by 0.04 × 10²¹ V/m² where it is small.", "Where the asymmetry is near 1, Vzz's sign and axis say little."]}, "run_times": {"this_property": ["Our DFT code, r²SCAN single point with electric field gradients, 2 runs (11 atoms): 10 s (432 k-points) and 15 s (960 k-points) on 16 vCPUs (AMD EPYC).", "Our DFT code, r²SCAN single point (11 atoms, 432 k-points): 14 s on 16 vCPUs (AMD EPYC).", "Together these used 10 vCPU-minutes."]}}